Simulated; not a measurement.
{"formula": "TlS3Br", "space_group": "P-1", "property": "band gap", "method": {"name": "HSE06, without phonons or spin–orbit coupling, but for the values that name the coupling", "program": "dft", "known_error": "In our tests on 150 semiconductors to which it gave 1 to 4 eV, HSE06 missed the measured gap by 0.3 eV on average, and was up to about 1 eV too narrow in ionic ones."}, "notes": ["HSE06's band edges were sought on its k-mesh, at points where the ground state's bands lie at or near their edges, and where its own levels pointed to a narrower gap. So a place that symmetry doesn't fix is usually taken from those bands, and is only rough.", "The change that spin–orbit coupling makes to the gap is from HSE06 made self-consistent with it.", "In our tests on five halides of Tl or Pb, HSE06's gap with the coupling was 0.4 to 1.0 eV narrower than the measured one.", "Coordinates of k are in the reciprocal axes of the conventional cell."], "caution": "The crystal's structure or ground state is in some doubt; see the notes after the results.", "structure": {"cell": {"a": 4.392, "b": 4.667, "c": 14.084, "alpha": 95.44, "beta": 82.48, "gamma": 90.75}, "sites": [["Tl", "2i", 0.2984, 0.2124, 0.3699], ["S", "2i", 0.2335, 0.6535, 0.0796], ["S", "2i", 0.1201, 1.0691, 0.8637], ["S", "2i", 0.5232, 0.6634, 0.1846], ["Br", "2i", 0.2099, 0.2734, 0.5935]], "relaxed_in": "r²SCAN+rVV10", "starting_structure": "a calculated one from the Alexandria database"}, "values": {"band_gap_eV": 2.39, "gap_type": "indirect", "valence_top_at": "near k = (0, 0.45, 0.35)", "conduction_bottom_at": "near k = (0.43, −0.02, 0.28)", "least_direct_gap_eV": 2.53, "least_direct_gap_at": "near k = (0.46, 0, 0.24)", "band_gap_with_spin_orbit_eV": 2.37, "least_direct_gap_with_spin_orbit_eV": 2.52}, "ground_state": {"method": "r²SCAN+rVV10", "program": "dft", "energy_above_hull_meV_per_atom": 35, "band_gap_eV": 1.79, "band_gap_with_spin_orbit_eV": 1.79, "magnetic_order": "none"}, "notes_on_the_results": {"notes": ["The remaining notes are on the crystal's structure and ground state.", "The crystal's relaxation moved far from the starting structure."]}, "run_times": {"this_property": ["HSE06 single point with band energies, 2 runs (10 atoms): 9 s (12 k-points, bands at 3 k-points) and 11 s (36 k-points, bands at 7 k-points) on 16 vCPUs (AMD EPYC).", "HSE06+SOC single point with band energies (10 atoms, 12 k-points, bands at 3 k-points): 53 s on 16 vCPUs (Intel Xeon).", "Together these used 19 vCPU-minutes."]}}